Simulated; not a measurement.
{"step": "cyclo[CH(O)CH2CHCHCHCH]* + O* → cyclo[CCHCH2CH(O)CHCH]* + OH*", "face": "Ru(10-15)", "about": "Part of a network of reactions for the thermal atomic layer deposition of Ru on itself. The slab was cut from the crystal at rev-vdW-DF2's lattice (a = 2.711, c = 4.276 Å), and is 7.2 Å thick, with its lowest 50% of atoms held. It has narrow (0001) terraces, between steps of both close-packed sorts. In rev-vdW-DF2's tests of this slab with Cl, CO and an adatom, a finer k-mesh than the energies' moved an energy of adsorption by up to 0.01 eV (0.6%), a wider cell (where the site was the same) by 0.01 eV (0.6%), and more held layers by 0.13 eV (7.0%), where the percentages are of those energies' mean size.", "method": "Plane-wave PAW DFT in our DFT code. rev-vdW-DF2 made the structures and vibrations, from starts that learned potentials proposed, and r²SCAN+rVV10, optB88-vdW and RPBE are single points on those structures. optB88-vdW is close kin to rev-vdW-DF2, so their agreement shows little, and RPBE has no dispersion, so it binds large fragments too weakly. A star marks what is adsorbed. Each fragment is alone in its cell on a clean face, where a film that grows is crowded and rough. Energies are electronic, with no zero-point energy unless they say so. The slab is Ru80, with its lowest 40 atoms held, in a cell of 1.35 nm² by 25 Å, with a dipole correction. Its k-mesh is 2×2 shifted for structures and 3×3 for energies, which are extrapolated from a Gaussian smearing of 0.2 eV. Each energy had a search for lower electronic states. rev-vdW-DF2's also tested for a magnet, and the other methods have spin only where it found one. Wavenumbers are with the slab held still, so by the reduced mass the stretch of a bond to one of its atoms is too low, by up to about half where that atom is much the lighter. Reactants and products are each at their lowest found, and apart, from runs that aren't among those timed here. Atoms count as bonded within 1.22 times the sum of their covalent radii plus 0.1 Å, and hollows of different stacking aren't told apart.", "search": "The learned potential PET-MAD began 18 scans and 40 guesses with the bonds half made, and refined the lowest, which it also tried at 24 other places. Another learned potential climbed from 32 copies of the lowest tops. DFT tried 2 of the lowest paths, and a lower one may exist. Moves between sites and conformers are taken to be faster than the step. One calculator jumped between all these structures, which is the likely cause of any warning on its trajectory's energy.", "known_errors": ["Against 15 barriers of small molecules on Ru, Rh, Ir and NiAl, derived from measurements (three are those of functionals that match molecular beams, one of them RPBE), the mean absolute error was 0.41 eV (46% of the mean size) in rev-vdW-DF2, 0.50 (55%) in r²SCAN+rVV10, 0.35 (39%) in optB88-vdW and 0.16 (18%) in RPBE. On average rev-vdW-DF2 put the 7 from the gas 0.56 eV (77%) too low, the 5 splittings on the surface 0.29 eV (31%) too low and the 3 recombinations 0.28 eV (22%) too high. In rev-vdW-DF2, 29 differences between them of over 0.2 eV (0.87 on average) were 58% off, and 86% had the right sign. So rev-vdW-DF2 missed our pass mark (0.2 eV and 25%, with differences under 50% off and 85% right in sign). RPBE met it. Trends between faces are barely tested. No measured case had a halogen, a precursor or a large ligand, or was on Mo or a silicide.", "A random 162 steps were searched again on PET-MAD alone, about three times as hard and from another seed. In rev-vdW-DF2 its top was over 0.1 eV lower (about 14% of a typical barrier) in 24, and that much higher in 11. Only 10 of the lower ones were converged saddles that lead to the products, and those were at most 0.5 eV lower.", "As a test of the program alone, VASP made r²SCAN+rVV10 single points on the same structures for 1099 steps of smaller fragments without spin. Its barriers differed from our DFT code's by a mean 0.004 eV (0.6% of their mean size), and by at most 0.03."], "outcome": "The top is a saddle that was converged on DFT's forces, with a negative curvature along its mode. DFT relaxations from its two sides gave the structures before and after it. Those could stop at 0.05 eV/Å, so either may be a shelf and no true minimum.", "top_above_the_reactants_eV": {"rev-vdW-DF2": 1.34, "r²SCAN+rVV10": 1.44, "optB88-vdW": 1.46, "RPBE": 1.46, "range": "0.12 eV, 8% of their mean size (0.12 eV without RPBE)"}, "reaction_energy_eV": {"rev-vdW-DF2": 0.51, "r²SCAN+rVV10": 0.46, "optB88-vdW": 0.62, "RPBE": 0.67, "range": "0.21 eV, 37% of their mean size (0.16 eV without RPBE)", "signs": "agree"}, "rates": {"about": "By transition-state theory, at kT/h over the highest in free energy of the top and the two sides, with no tunnelling, diffusion or count of equivalent paths. Where two fragments meet, a constant is per site, and is to be multiplied by both coverages. The adsorbate's atoms vibrate harmonically on a rigid slab, with imaginary modes and those under 50 cm⁻¹ raised to that, which understates the entropy of what is loosely bound.", "°C": [200, 300, 400], "forward": {"rev-vdW-DF2_zero_point_change_to_the_top_eV": -0.2, "rev-vdW-DF2_prefactor_over_the_top_at_300_°C_per_s": "4.0e+12", "log10_rate_constant_per_s": {"rev-vdW-DF2": [0.4, 2.6, 4.1], "r²SCAN+rVV10": [-0.7, 1.6, 3.3], "optB88-vdW": [-1.0, 1.4, 3.2], "RPBE": [-1.0, 1.4, 3.2], "range": [1.4, 1.2, 0.9], "range_without_RPBE": [1.4, 1.2, 0.9]}}, "backward": {"rev-vdW-DF2_zero_point_change_to_the_top_eV": -0.11, "rev-vdW-DF2_prefactor_over_the_top_at_300_°C_per_s": "2.3e+12", "log10_rate_constant_per_s": {"rev-vdW-DF2": [4.7, 6.0, 7.0], "r²SCAN+rVV10": [3.0, 4.7, 5.8], "optB88-vdW": [4.5, 5.9, 6.8], "RPBE": [5.1, 6.4, 7.2], "range": [2.1, 1.7, 1.4], "range_without_RPBE": [1.7, 1.3, 1.2]}}}, "in_rev-vdW-DF2": {"apart": {"cyclo[CH(O)CH2CHCHCHCH]*": "O to 3 Ru; C to 1 Ru (×4)", "O*": "O to 2 Ru", "OH*": "O to 2 Ru", "cyclo[CCHCH2CH(O)CHCH]*": "O to 2 Ru; C to 1 Ru (×2); C to 2 Ru; C to 3 Ru"}, "along_the_path": {"before": {"eV_against_the_top_on_the_structures_mesh": -0.97, "parting_C8–H9_Å": 1.09, "forming_H9–O15_Å": 2.35, "bonded": "O to 2 Ru (×2); C to 1 Ru (×4)"}, "top": {"eV_against_the_top_on_the_structures_mesh": 0.0, "parting_C8–H9_Å": 1.41, "forming_H9–O15_Å": 1.23, "bonded": "O to 2 Ru (×2); C to 1 Ru (×3); C to 3 Ru"}, "after": {"eV_against_the_top_on_the_structures_mesh": -0.61, "parting_C8–H9_Å": 2.77, "forming_H9–O15_Å": 0.98, "bonded": "O to 2 Ru (×2); C to 1 Ru (×3); C to 3 Ru"}}, "at_the_top": {"bonds_to_the_slab_Å": {"O1–Ru(s)": [2.05, 2.07], "C4–Ru(s)": [2.19], "C6–Ru(s)": [2.14], "C8–Ru(s)": [2.39, 2.42, 2.48], "C10–Ru(s)": [2.18], "O15–Ru(s)": [1.99, 2.06]}, "own_bonds_Å": {"O1–C2": 1.47, "C2–C4": 1.53, "C4–C6": 1.48, "C6–C8": 1.46, "C8–C10": 1.45, "C2–C12": 1.52, "C10–C12": 1.52, "H9–O15": 1.23}, "bader_charge_e": -1.65, "bader_charges_e": {"O1": -0.95, "C2": 0.43, "C4": -0.16, "C6": -0.14, "C8": -0.35, "C10": -0.14, "C12": 0.04, "O15": -0.94}, "work_function_eV": {"clean": 4.87, "with_it": 4.53}, "d_band_centre_of_the_bonded_atoms_when_clean_eV": -1.42, "largest_move_of_a_slab_atom_Å": 0.14, "wavenumbers_cm-1": "1450i 126 139 184 215 239 275 338 380 396 426 463 486 529 541 584 608 739 754 774 811 836 878 923 940 954 1033 1058 1075 1153 1170 1199 1250 1259 1293 1303 1309 1332 1394 2882 2914 2928 2952 2959 3020", "structure_Å": "O1 0.00 0.00 1.55; C2 1.10 -0.49 2.40; H3 0.67 -0.56 3.41; C4 1.43 -1.88 1.83; H5 1.01 -2.70 2.43; C6 2.79 -2.16 1.31; H7 3.32 -3.05 1.68; C8 3.60 -1.06 0.79; H9 4.92 -1.52 0.95; C10 3.19 0.28 1.17; H11 3.98 1.05 1.11; C12 2.30 0.44 2.39; H13 2.90 0.20 3.30; H14 1.96 1.48 2.50; O15 6.07 -1.92 1.17; Ru(s) -0.10 1.40 0.05; Ru(s) 0.18 -1.44 0.08; Ru(s) 2.42 -2.48 -0.77; Ru(s) 4.49 -0.89 -1.41; Ru(s) 2.19 0.27 -0.76; Ru(s) 6.86 -0.63 -0.12; Ru(s) 7.02 -3.25 -0.07"}}, "run_times": ["a search for a fragment's poses with the learned potential PET-MAD (94 atoms): 731 s on 16 vCPUs (AMD EPYC).", "a search for a step's saddles with the learned potential PET-MAD (95 atoms): 1,816 s on 16 vCPUs (AMD EPYC).", "rev-vdW-DF2 search for a saddle and its ends in our DFT code, with the learned potential PET-MAD choosing the steps (95 atoms): 1,497 s on 16 vCPUs (Intel Xeon).", "rev-vdW-DF2 relaxation of a slab in our DFT code (80 atoms): 45 s on 16 vCPUs (AMD EPYC).", "rev-vdW-DF2 single point on a slab in our DFT code, with a search for lower electronic states, 3 runs (80 to 95 atoms): 31 to 523 s each on 16 vCPUs (AMD EPYC).", "r²SCAN+rVV10 single point on a slab in our DFT code, with a search for lower electronic states, 2 runs (80 to 95 atoms): 170 to 241 s each on 16 vCPUs (AMD EPYC).", "optB88-vdW single point on a slab in our DFT code, with a search for lower electronic states, 2 runs (80 to 95 atoms): 45 to 118 s each on 16 vCPUs (AMD EPYC, Intel Xeon).", "RPBE single point on a slab in our DFT code, with a search for lower electronic states, 2 runs (80 to 95 atoms): 39 to 79 s each on 16 vCPUs (AMD EPYC).", "searches for saddles and their ends with a learned potential, and not DFT (95 atoms): 17 s on one shared H100.", "rev-vdW-DF2 force constants of an adsorbate by finite differences in our DFT code, 3 runs (95 atoms): 646 to 1,117 s each on 16 vCPUs (AMD EPYC, Intel Xeon)."]}